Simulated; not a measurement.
{"step": "H in the O vacancy + H on a nearby anion → the vacancy + H₂, in a cell of charge +2", "site": "a vacancy of O", "place": "0.1 Å into the amorphous InGaZnO₄ from interface 2, amorphous InGaZnO₄ over amorphous HfO₂", "stack": "amorphous HfO₂ on amorphous InGaZnO₄", "series": ["the reactions of one O vacancy (at O125, a vacancy of O) in a stack of amorphous HfO₂ on amorphous InGaZnO₄, by the reagent", "the step H in the O vacancy + H on a nearby anion → the vacancy + H₂, in a cell of charge +2, at the O vacancy of amorphous HfO₂ in a stack of amorphous HfO₂ on amorphous InGaZnO₄, by its depth at interface 2, amorphous InGaZnO₄ over amorphous HfO₂", "H in the O vacancy + H on a nearby anion → the vacancy + H₂, in a cell of charge +2, at the vacancy that O125 leaves in a stack of amorphous HfO₂ on amorphous InGa₃Zn₂O₈, and in stacks made from the same glass, by the channel's share of In among In and Ga"], "model": "The clean cell has 260 atoms and is 11.0 × 11.0 Å in the plane. It repeats 14 Å of amorphous InGaZnO₄ and 12 Å of amorphous HfO₂, with no vacuum. The periodic stack has 14 Å of amorphous InGaZnO₄ and 12 Å of amorphous HfO₂, with two abrupt interfaces and no hydrogen. Both glasses were melted and quenched together, with walls to keep their cations from mixing, on the learned potential NEP89, and then annealed on the learned potential PET-MAD, while a restraint kept the layers from polarising along the normal. This one was chosen from 8 that r²SCAN relaxed, by their energies, gaps, built-in fields and odd coordinations. r²SCAN aged it by keeping whichever of 280 local disturbances lowered it, and relaxed its atoms and its period at a fixed area. It is one model of many possible local structures.", "method": "Plane-wave PAW DFT in our DFT code, with waves that fade out about a cutoff of 510 eV and end at 561, the one k-point (¼, ¼, ¼) and 0.01 eV of Gaussian smearing. A model of springs sketched routes for this step, with its possible partners and the sides from which they meet. A learned potential followed those, and proposed 3 routes. The meta-GGA r²SCAN took a single point at each one's top, and relaxed the ends of each, with all atoms free in a fixed lattice. It ran a climbing-image nudged elastic band of five inner images on 2 of them, and the one with about the lowest top is given, with a preference for the named bonds and for low ends. The screened hybrid HSE06 then relaxed that route's ends and band again. The values in the double range-separated hybrid HISS are single points on HSE06's structures. A charge's periodic images are removed by this study's own solution of Komsa and Pasquarello's model for layered dielectrics. A band edge is the bulk's in the same functional, lined up by the potential in its layer. Every functional's start, top and end were solved with a search for lower electronic states. This is one step at one site of one model, and another mechanism can be lower. The energies have no vibrations, tunnelling or temperature.", "known_errors": "Against 10 measured activation energies of H₂'s reaction with dangling bonds and of the H's loss, with zero-point terms, HSE06 was 0.35 eV off on average (16% of their size). That missed our marks, but beat predicting no change between like cases. The others' mean misses were: HISS 0.36 eV (17%), r²SCAN 0.39 eV (18%). At the Si and Ge of a channel, its barriers counted from H₂ in the gas were on average 0.33 eV too low (21%), and its energies to free an H atom 0.48 eV too high (18%). Some of the measured barriers count from H₂ dissolved in the oxide, which could move that first error by 0.1 eV (6%) either way. Those are all in Si, SiGe, SiC or SiO₂, and no other material's, passivant's or step's energy was checked. In 162 cases drawn at random, a wider search from another seed found a top over 0.1 eV lower in r²SCAN for 11, by up to 1.05 eV (65% of its barrier). In 124 cases, VASP's r²SCAN barrier on the same structures differed by 0.01 eV on average (0.9%).", "notes": ["In r²SCAN another route's start, with the reactants placed otherwise, lies 0.10 eV under this one's, so the barrier from there is that much higher."], "conventions": "The reaction energy is the end's less the start's. Each is this route's own local minimum, with the reactants or the products side by side, and their lowest form can lie well under it. Atoms keep their numbers in the clean stack, but for added ones and the site's own H, which follow those, and z runs across the layers. Each near atom is given in one periodic image, so a bond may cross the cell's edge. An IAO charge is an atom's charge in our DFT code's intrinsic atomic orbitals. This thin cell's gap is wider than the bulk's, so it can hold a carrier on atoms that it would leave in a thick layer.", "bonds_in_HSE06": {"broken": ["In39–H261", "Zn53–O98", "O204–H262"], "formed": ["H261–H262"]}, "barrier_eV": {"HSE06": 0.73, "HISS": 0.78, "r²SCAN": 0.66}, "reverse_barrier_eV": {"HSE06": 0.13, "HISS": 0.14, "r²SCAN": 0.14}, "reaction_energy_eV": {"HSE06": 0.6, "HISS": 0.63, "r²SCAN": 0.52}, "agreement_of_the_functionals": {"spread_of_the_barrier": "0.12 eV, or 16% of HSE06's barrier", "all_give_the_reaction_energy_one_sign": true}, "paths": {"HSE06": {"distance_along_it_angstrom": [0.0, 0.47, 0.95, 1.35, 1.84, 2.43, 3.03], "uncorrected_energy_eV": [0.0, 0.03, 0.11, 0.29, 0.74, 0.66, 0.61], "lengths_angstrom": {"In39–H261": [1.87, 1.86, 1.84, 1.85, 2.03, 2.27, 2.35], "Zn53–O98": [2.13, 2.17, 2.32, 2.51, 2.59, 2.66, 2.72], "Hf155–H261": [2.94, 3.05, 3.12, 3.13, 3.11, 2.75, 2.6], "Hf162–H261": [2.33, 2.43, 2.59, 2.67, 2.59, 2.52, 2.41], "O204–H262": [0.96, 0.96, 0.97, 1.01, 1.46, 1.86, 2.23], "H261–H262": [2.16, 1.79, 1.5, 1.29, 0.85, 0.77, 0.77]}}, "r²SCAN": {"distance_along_it_angstrom": [0.0, 0.44, 0.88, 1.41, 1.85, 2.49, 3.12], "uncorrected_energy_eV": [0.0, 0.03, 0.1, 0.33, 0.66, 0.58, 0.52], "lengths_angstrom": {"In39–H261": [1.89, 1.87, 1.86, 1.89, 2.06, 2.29, 2.38], "Zn53–O98": [2.11, 2.14, 2.24, 2.47, 2.54, 2.63, 2.73], "Hf155–H261": [2.88, 2.99, 3.08, 3.11, 3.08, 2.71, 2.55], "Hf162–H261": [2.3, 2.39, 2.51, 2.59, 2.54, 2.49, 2.37], "O204–H262": [0.96, 0.96, 0.98, 1.03, 1.46, 1.9, 2.24], "H261–H262": [2.26, 1.89, 1.56, 1.24, 0.85, 0.77, 0.77]}}}, "hydrogen's_vibrations_in_r²SCAN": {"moving_atoms_with_all_others_held": ["H261", "H262"], "harmonic_modes_per_cm": {"start": [560, 730, 735, 870, 1231, 3677], "top": ["333i", 496, 841, 1053, 1497, 2657], "end": [361, 503, 624, 737, 1031, 3926]}, "zero_point_energy_to_add_eV": {"barrier": {"H": -0.078, "D": -0.055}, "reverse_barrier": {"H": -0.039, "D": -0.028}, "reaction_energy": {"H": -0.039, "D": -0.027}}}, "rates": {"about": "Estimates as (kT/h) exp(−barrier/kT), with any zero-point term above, and with no entropy or tunnelling. They are for atoms that already lie as at that end, so the supply of a reactant isn't in them. A barrier under 0.15 eV has none, nor has a path with no top between its ends, or an end that is held or that lies over a dip. The isotope ratio is from the harmonic partition functions of the modes above. An error of 0.1 eV is a factor of 18 at 125 °C, and of 6 at 400 °C.", "forward at 125 °C": {"log10_per_second": {"HSE06": 4.7, "HISS": 4.0, "r²SCAN": 5.6}, "spread_in_decades": 1.6, "rate_over_that_with_D_for_every_moving_H": 2.2}, "forward at 400 °C": {"log10_per_second": {"HSE06": 8.3, "HISS": 7.9, "r²SCAN": 8.8}, "spread_in_decades": 0.9, "rate_over_that_with_D_for_every_moving_H": 1.8}}, "electrons_in_HSE06": {"gap of amorphous InGaZnO₄, eV": 2.62, "start": {"iao_charges": {"H261": -0.29, "H262": 0.37, "Hf162": 1.54, "Zn50": 1.5, "In39": 1.01, "Hf155": 1.55, "O204": -0.81}, "localised orbitals over the valence edge of amorphous InGaZnO₄": [{"eV": 5.16, "spin": "both", "filling": 0.0, "largest_shares": {"H261": 0.08, "In39": 0.08, "Hf162": 0.05, "Hf155": 0.03}}]}, "top": {"iao_charges": {"H261": -0.12, "H262": 0.16, "Hf162": 1.53, "Zn50": 1.49, "In39": 1.16, "Hf155": 1.54, "O204": -0.91}, "localised orbitals over the valence edge of amorphous InGaZnO₄": [{"eV": 5.16, "spin": "both", "filling": 0.0, "largest_shares": {"In39": 0.08, "H261": 0.07, "Hf162": 0.05, "H262": 0.04}}]}, "end": {"iao_charges": {"H261": -0.01, "H262": 0.08, "Hf162": 1.51, "Zn50": 1.49, "In39": 1.19, "Hf155": 1.54, "O204": -0.94}}}, "ends_in_HSE06": {"start": [{"atom": "H261", "bonds_angstrom": {"In39": 1.874, "Hf162": 2.331}, "bond_angles_degrees": [137.5]}, {"atom": "H262", "bonds_angstrom": {"O204": 0.957}}, {"atom": "Hf162", "bonds_angstrom": {"O247": 1.966, "O256": 2.0, "O219": 2.08, "O204": 2.211, "O106": 2.307, "O99": 2.32, "H261": 2.331}}, {"atom": "Zn50", "bonds_angstrom": {"O96": 1.887, "O230": 1.891, "O103": 2.009, "O70": 2.066}, "bond_angles_degrees": [88.0, 98.5, 98.8, 104.2, 124.1, 147.8]}, {"atom": "In39", "bonds_angstrom": {"H261": 1.874, "O70": 2.12, "O61": 2.188, "O225": 2.193, "O181": 2.255, "O102": 2.407}}, {"atom": "Hf155", "bonds_angstrom": {"O189": 2.025, "O230": 2.055, "O186": 2.086, "O256": 2.104, "O192": 2.181, "O106": 2.323, "O238": 2.573}}, {"atom": "O204", "bonds_angstrom": {"H262": 0.957, "Zn53": 2.127, "Hf145": 2.206, "Hf162": 2.211}, "bond_angles_degrees": [87.1, 105.3, 105.8, 106.9, 117.8, 133.9]}], "end": [{"atom": "H261", "bonds_angstrom": {"H262": 0.769, "Hf162": 2.405}, "bond_angles_degrees": [83.5]}, {"atom": "H262", "bonds_angstrom": {"H261": 0.769}}, {"atom": "Hf162", "bonds_angstrom": {"O247": 1.962, "O256": 2.04, "O204": 2.061, "O219": 2.104, "O106": 2.218, "O99": 2.37, "H261": 2.405}}, {"atom": "Zn50", "bonds_angstrom": {"O96": 1.893, "O230": 1.895, "O103": 1.962, "O70": 2.041}, "bond_angles_degrees": [88.5, 100.6, 102.5, 106.3, 130.0, 132.4]}, {"atom": "In39", "bonds_angstrom": {"O70": 2.109, "O225": 2.131, "O181": 2.177, "O61": 2.187, "O102": 2.233}}, {"atom": "Hf155", "bonds_angstrom": {"O189": 2.022, "O230": 2.058, "O186": 2.064, "O256": 2.096, "O192": 2.207, "O106": 2.33, "O238": 2.509}}, {"atom": "O204", "bonds_angstrom": {"Zn53": 1.936, "Hf162": 2.061, "Hf145": 2.065}, "bond_angles_degrees": [109.8, 112.4, 118.1]}]}, "near_atoms_in_HSE06_angstrom": {"start": {"H262": [0.2, 1.22, 0.05], "H261": [-0.01, -0.92, 0.21], "O204": [-0.15, 1.34, -0.83], "In39": [1.58, -0.54, 1.12], "Hf162": [-0.97, -0.44, -1.86], "O225": [2.4, 0.8, -0.41], "Zn53": [-1.79, 2.35, 0.07], "O96": [-1.61, -0.11, 2.28], "O99": [-2.68, 0.54, -0.64], "O61": [2.64, -1.78, -0.35], "Zn50": [-0.89, -1.86, 2.31], "O106": [0.27, -2.36, -2.15], "Zn46": [-2.99, -0.53, 1.0], "Hf145": [1.55, 1.99, -2.07], "O102": [1.09, 1.18, 2.72], "O219": [0.49, 0.43, -3.05], "O230": [-0.33, -3.38, 1.34], "O256": [-2.05, -2.11, -1.64], "O110": [-0.98, 2.83, 1.74], "O70": [1.07, -1.59, 2.89], "Hf155": [-0.96, -3.58, -0.61], "O238": [-3.0, -2.48, 0.5], "O67": [0.39, 3.88, -1.21], "O107": [2.15, 3.08, 0.87], "Zn52": [0.21, -0.04, 4.09], "O247": [-2.01, -0.09, -3.49], "O181": [3.51, 0.26, 1.97], "Ga7": [3.59, 1.81, 0.73], "O192": [1.08, -4.36, -0.53], "O103": [-2.29, -2.74, 3.45], "O98": [-3.76, 3.08, 0.45], "O189": [-1.04, -4.76, -2.25], "O186": [-2.09, -5.14, 0.19], "Ga1": [-1.34, -3.18, 4.95]}, "top, those over 0.1 Å from the start": {"H262": [0.0, 0.0, 0.0], "H261": [-0.03, -0.77, 0.36], "O204": [-0.1, 1.11, -0.94], "In39": [1.76, -0.41, 1.25], "Hf162": [-0.99, -0.44, -2.03], "O225": [2.47, 0.85, -0.35], "Zn53": [-1.41, 2.3, -0.09], "Hf145": [1.48, 1.92, -2.06], "O219": [0.48, 0.43, -3.24], "O230": [-0.23, -3.16, 1.22], "O67": [0.31, 3.78, -1.11], "O107": [2.23, 3.14, 0.94], "O247": [-2.07, -0.1, -3.61], "O181": [3.64, 0.32, 2.04], "Ga7": [3.69, 1.87, 0.72], "O98": [-3.78, 3.19, 0.46]}, "end, those over 0.1 Å from the start": {"H262": [-0.49, -0.65, 0.38], "H261": [-0.09, -1.24, 0.09], "O204": [-0.04, 1.08, -0.94], "In39": [1.73, -0.3, 1.24], "Hf162": [-0.95, -0.43, -2.0], "O225": [2.51, 0.9, -0.35], "Zn53": [-1.32, 2.28, -0.12], "O96": [-1.48, -0.07, 2.08], "O61": [2.51, -1.66, -0.29], "Zn50": [-0.86, -1.83, 2.42], "Hf145": [1.48, 1.91, -2.07], "O102": [1.16, 1.25, 2.74], "O219": [0.5, 0.43, -3.26], "O230": [-0.29, -3.22, 1.27], "O70": [1.09, -1.46, 2.87], "O67": [0.3, 3.8, -1.09], "O107": [2.25, 3.16, 0.96], "Zn52": [0.28, 0.03, 4.14], "O247": [-2.06, -0.08, -3.59], "O181": [3.65, 0.34, 2.04], "Ga7": [3.73, 1.9, 0.72], "O98": [-3.8, 3.22, 0.46]}}, "other_routes_in_r²SCAN": ["Its top lies 0.18 eV over the given one's."], "run_times": ["r²SCAN relaxation in our DFT code (260 atoms): 120 s on 16 vCPUs (AMD EPYC).", "r²SCAN single point with a search for lower states in our DFT code, 4 runs (260 to 261 atoms): 162 to 357 s each on 32 vCPUs (AMD EPYC, Intel Xeon).", "sketches of the reaction's routes from a model of springs: 4 s on 2 vCPUs (AMD EPYC).", "searches for saddles and their ends with a learned potential, and not DFT (261 atoms): 32 s on one shared H100.", "r²SCAN single point in our DFT code, 3 runs (261 atoms): 95 to 163 s each on 16 vCPUs (Intel Xeon).", "r²SCAN relaxation of a reaction's end in our DFT code, 6 runs (261 atoms): 200 to 458 s each on 16 vCPUs (AMD EPYC, Intel Xeon).", "r²SCAN elastic band in our DFT code, 2 runs (261 atoms): 828 to 1,371 s each on 32 vCPUs (Intel Xeon).", "HSE06 relaxation in our DFT code (260 atoms): 395 s on 32 vCPUs (AMD EPYC).", "HSE06 single point with a search for lower states in our DFT code (260 atoms): 70 s on one H100.", "HSE06 relaxation of a reaction's end in our DFT code, 2 runs (261 atoms): 22 to 23 s each on one H200.", "HSE06 elastic band in our DFT code (261 atoms): 128 s on one H200.", "HSE06 single point with a search for lower states in our DFT code, 3 runs (261 atoms): 58 to 73 s each on one H200.", "HISS single point with a search for lower states in our DFT code, 4 runs (260 to 261 atoms): 77 to 98 s each on one H200.", "r²SCAN displacements of hydrogen in our DFT code, 3 runs (261 atoms): 432 to 938 s each on 16 vCPUs (AMD EPYC, Intel Xeon)."]}